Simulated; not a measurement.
{"formula": "MnTiO3", "space_group": "R-3", "property": "the electronic and static permittivities, Born charges and optical vibrations at Γ", "method": {"name": "the dielectric response, starting from the crystal as relaxed in PBE+D3", "program": "our DFT code", "run_in": "PBE+D3", "as_run": ["Our DFT code calculated the response to a field and the vibrations at Γ by perturbation theory in PBE+D3, for the relaxed crystal, in its magnetic order."], "by_quantity": ["birefringence: PBE+D3, of the electrons alone, at long wavelengths; in size", "refractive index: PBE+D3, of the electrons alone, at long wavelengths"], "in_general": "Perturbation theory gives the electronic permittivity and, except in most magnets, the Born charges. Where it can't take the ground state's functional, another stands in. Harmonic vibrations give the ions' part. Against measurements, r²SCAN's electronic permittivity was typically 5% off (HSE06's 2%), at worst 31% high or 66% low, and the top frequency 3%. Across 120 crystals, r²SCAN's static permittivity was typically 4% off below 20, and 21% above. Our DFT code gives the electrons' response and force constants. A repeat uses VASP. Our own scripts take slopes where runs give only forces or Berry phases, impose symmetry and sum rules, find the modes, and apply Gonze and Lee's formulas."}, "notes": ["Our DFT code calculated the response to a field and the vibrations at Γ by perturbation theory in PBE+D3, for the relaxed crystal, in its magnetic order."], "caution": "Some of these results are doubtful; see the notes after them.", "structure": {"cell": {"a": 5.141, "c": 14.307}, "sites": [["Mn", "6c", 0, 0, 0.1378], ["Ti", "6c", 0, 0, 0.3528], ["O", "18f", 0.0139, 0.3721, 0.9225]], "relaxed_in": "PBE+D3", "starting_structure": "a measured one from the Crystallography Open Database"}, "values": {"electronic_permittivity": 8.1, "static_permittivity": 29.7, "refractive_index": 2.846, "birefringence": 0.188, "lowest_optical_vibration_at_Γ_in_cm⁻¹": 138, "highest_vibration_at_Γ_without_the_longitudinal_shift_in_cm⁻¹": 632, "highest_vibration_at_Γ_with_the_longitudinal_shift_in_cm⁻¹": 664}, "notes_on_the_results": {"notes": ["Electronic permittivity ε∞, with the ions held: 8.45 in the plane of a and b and 7.39 along c, with a mean of 8.10. Well below the gap and above the vibrations, the mean gives a refractive index of 2.846, and the birefringence is 0.188, with the lower index for a field along c.", "Born charges in e, as means over directions: Mn +2.68, Ti +5.18 (principal values +3.67, +5.93 and +5.93), O −2.62 (principal values −3.90, −2.57 and −1.39).", "Static permittivity, with the ions free and the cell held: 31.6 in the plane of a and b and 25.9 along c, with a mean of 29.7. Of the 21.6 that the ions add to the mean, 7.19 comes from the vibration at 269 cm⁻¹ (kinetic energy 67% O and 23% Ti), 4.91 from that at 172 cm⁻¹ (53% Mn and 44% O) and 3.10 from that at 192 cm⁻¹ (53% Mn, 25% O and 23% Ti). The polar vibrations' mean frequency, weighted by what each adds and taken over inverse squares, is 236 cm⁻¹.", "Optical vibrations at Γ, without the longitudinal shift, run from 138 to 632 cm⁻¹, and number 27. The lowest one's kinetic energy is 92% Mn, and the highest one's 94% O. With the field that a long polar wave brings, the highest frequency in any direction is 664 cm⁻¹, and that vibration's kinetic energy is 83% O and 17% Ti."], "on_the_method": {"caveats": ["D3's coefficients change steeply with this crystal's size, which may have given it a false cell, energy, modulus or magnetic order."]}}, "run_times": {"this_calculation": ["Our DFT code, PBE+D3 DFPT Γ-point phonons, permittivity and Born charges with their ground state (10 atoms, 162 k-points, 648-point k-mesh for the field's response in a reduced basis, spin-polarised): 3.1 min on 16 vCPUs (AMD EPYC)."]}}